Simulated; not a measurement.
{"formula": "Li4MnSbO6", "space_group": "C2", "property": "Bader charges", "method": {"name": "r²SCAN+U (U = 1.7 eV on Mn), with Bader's analysis of the density", "program": "our DFT code", "known_error": "In our tests on over 100 crystals, our DFT code's and VASP's mean charges of an element differed by 0.01 e in the median, and by about 0.3 e at most, in perchlorates, where our DFT code's match a calculation with all the electrons."}, "notes": ["Sites are numbered by element in the order of the structure's list, and are given only where an element's atoms differ by 0.05 e or more.", "A Bader charge is not an oxidation state: in a salt it's usually smaller, and in an alloy it also counts how the atoms share the space.", "Our own script averages the atoms' charges, and gives any maximum of the density on a bond between two like atoms of a non-metal or metalloid to those atoms.", "The values leave out spin–orbit coupling.", "The remaining notes are on the crystal's structure and ground state.", "In our tests on oxides, the gap in r²SCAN with a U missed measured ones by 0.5 eV on average, and was about as often too wide as too narrow.", "r²SCAN+U can choose the wrong magnetic order, or give one to a crystal that really has none."], "values": {"mean_charges_e": {"Li": 0.9, "Mn": 1.81, "Sb": 3.0, "O": -1.4}, "charges_of_unlike_sites_e": {"O1": -1.44, "O2": -1.41, "O3": -1.36}, "mean_basin_volumes_Å3": {"Li": 3.0, "Mn": 7.7, "Sb": 8.7, "O": 13.9}}, "structure": {"cell": {"a": 5.094, "b": 9.048, "c": 5.096, "beta": 108.11}, "sites": [["Li", "2a", 0, 0, 0], ["Li", "2a", 0, 0.3141, 0], ["Li", "2a", 0, 0.6567, 0], ["Li", "2b", 0, 0.1589, 0.5], ["Mn", "2b", 0, 0.8276, 0.5], ["Sb", "2b", 0, 0.4952, 0.5], ["O", "4c", 0.2295, 0.6516, 0.7359], ["O", "4c", 0.237, 0.4841, 0.2608], ["O", "4c", 0.2446, 0.8362, 0.2804]], "relaxed_in": "r²SCAN+U (U = 1.7 eV on Mn)", "starting_structure": "a calculated one from the Open Quantum Materials Database"}, "ground_state": {"method": "r²SCAN+U", "program": "our DFT code", "energy_above_hull_meV_per_atom": 8, "magnetic_order": "antiferromagnetic"}, "run_times": {"this_property": ["Our DFT code, r²SCAN+U single point with Bader charges (24 atoms, 180 k-points, spin-polarised): 2.1 min on 16 vCPUs (Intel Xeon)."]}}